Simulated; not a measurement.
{"formula": "MgSb2F12", "space_group": "P-1", "property": "Seebeck coefficient against doping and temperature", "of": {"carriers": "holes"}, "method": {"name": "Boltzmann equation at a constant relaxation time, on HSE06's bands with spin–orbit coupling, as our own script fitted them to its levels and r²SCAN's", "program": "The DFT code and BoltzTraP2 26.3.1", "known_error": "In our only tests with gaps over 1 eV in r²SCAN, on three oxides and TiCoSb, whose gaps reach 2.2 eV, it fell short of all 14 measured coefficients, typically by a third. Our checks add no k-points between the lines that a note describes, so a value can occasionally be off by several times what they show, above all where many bands cross near an edge, as in a supercell."}, "notes": ["Each mass is that of one parabolic band with as many holes and the same conductivity or Seebeck coefficient.", "The values without an axis are for grains of all orientations side by side. In so low a symmetry the axes are the conductivity's principal ones, which are found anew at each doping and temperature.", "While one sign of carrier conducts, the coefficient depends on how the relaxation time changes with energy, and not on its length. The second set of values has scattering in proportion to the density of states, which in doped crystals missed measurements by more, nearly always falling short, and sometimes had the wrong sign.", "Doping only moves the Fermi level in the static crystal's bands, which is crude at 10²¹ per cm³. Phonon drag and polarons are left out, and whether the crystal can be so doped or so heated isn't calculated.", "The remaining notes are on the crystal's structure and ground state.", "The gap of a halide in r²SCAN+rVV10 is typically 25 to 35% too narrow, by our tests."], "caution": "Some of these results are doubtful; see the notes after them.", "structure": {"cell": {"a": 4.933, "b": 5.337, "c": 8.507, "alpha": 74.33, "beta": 89.59, "gamma": 63}, "sites": [["Mg", "1a", 0, 0, 0], ["Sb", "2i", 0.2654, 0.5104, 0.7337], ["F", "2i", 0.0092, 0.7339, 0.8724], ["F", "2i", 0.0345, 0.2604, 0.4468], ["F", "2i", 0.0737, 0.26, 0.807], ["F", "2i", 0.4502, 0.7464, 0.0636], ["F", "2i", 0.4575, 0.7456, 0.7112], ["F", "2i", 0.4617, 0.7467, 0.3708]], "relaxed_in": "r²SCAN+rVV10", "starting_structure": "a guess, made by putting other elements into another crystal's structure, and relaxing or resizing it with learned potentials"}, "values": {"net_doping_per_cm3": [1e+18, 1e+19, 1e+20, 1e+21], "seebeck_coefficient_microvolt_per_K": {"300 K": [763, 565, 368, 182], "600 K": [864, 666, 468, 273], "900 K": [910, 712, 514, 316]}, "seebeck_coefficient_with_scattering_by_density_of_states_microvolt_per_K": {"300 K": [705, 507, 309, 115], "600 K": [802, 604, 406, 211], "900 K": [861, 662, 464, 268]}, "seebeck_coefficient_by_axis_microvolt_per_K": {"best conducting": {"300 K": [766, 567, 370, 185], "600 K": [860, 662, 464, 268], "900 K": [898, 700, 502, 304]}, "second": {"300 K": [751, 552, 355, 166], "600 K": [857, 658, 460, 267], "900 K": [916, 717, 519, 323]}, "third": {"300 K": [799, 601, 406, 234], "600 K": [931, 733, 535, 340], "900 K": [974, 775, 577, 379]}}, "conductivity_over_relaxation_time_1e18_per_ohm_m_s": {"300 K": [0.0021, 0.021, 0.21, 1.8], "600 K": [0.0011, 0.011, 0.11, 1.0], "900 K": [0.00076, 0.0076, 0.076, 0.73]}, "conductivity_over_relaxation_time_by_axis_1e18_per_ohm_m_s": {"best conducting": {"300 K": [0.0043, 0.043, 0.42, 3.6], "600 K": [0.0022, 0.022, 0.22, 2.1], "900 K": [0.0015, 0.015, 0.15, 1.4]}, "second": {"300 K": [0.0018, 0.018, 0.18, 1.5], "600 K": [0.00084, 0.0084, 0.083, 0.77], "900 K": [0.00058, 0.0058, 0.058, 0.56]}, "third": {"300 K": [0.0003, 0.003, 0.029, 0.26], "600 K": [0.00024, 0.0024, 0.024, 0.24], "900 K": [0.00023, 0.0023, 0.023, 0.23]}}, "fermi_level_below_the_valence_band_top_eV": {"300 K": [-0.18, -0.12, -0.06, 0.01], "600 K": [-0.42, -0.3, -0.18, -0.06], "900 K": [-0.69, -0.51, -0.33, -0.15]}, "conductivity_mass_in_electron_masses": {"300 K": [13, 13, 14, 16], "600 K": [26, 26, 26, 27], "900 K": [37, 37, 37, 38]}, "seebeck_mass_in_electron_masses": {"300 K": [8.1, 8.1, 8.1, 8.2], "600 K": [8.8, 8.8, 8.8, 8.9], "900 K": [8.4, 8.4, 8.4, 8.3]}, "highest_power_factor_over_relaxation_time_1e10_W_per_m_K2_s": {"300 K": 5.9, "600 K": 7.7, "900 K": 7.4}, "doping_at_that_power_factor_per_cm3": {"300 K": 1e+21, "600 K": 1e+21, "900 K": 1e+21}, "seebeck_coefficient_at_that_power_factor_microvolt_per_K": {"300 K": 182, "600 K": 273, "900 K": 316}, "gap_of_these_bands_eV": 7.04}, "ground_state": {"method": "r²SCAN+rVV10", "program": "dft", "energy_above_hull_meV_per_atom": 0, "magnetic_order": "none"}, "notes_on_the_results": {"notes": ["The holes are so heavy that they may hop rather than move in bands, which the calculation assumes.", "The bands are r²SCAN's, corrected by a fit to HSE06's own levels at 41 k-points. Near the edges the fit misses a point that is left out of it by about 3 meV, on average.", "The bands have a gap of 7.04 eV, against a gap of 5.58 eV in r²SCAN with spin–orbit coupling.", "Within 0.3 eV of their top, the valence bands have maxima at the zone-boundary point k = (0, 0, 0.5) (one valley), at the zone-boundary point k = (0, 0, 0.5) (one valley, 0.08 eV lower), at Γ (one valley, 0.14 eV lower), at a point near k = (0.13, 0.05, −0.06) (2 valleys, 0.18 eV lower) and further off at other points. Here k is in the reciprocal axes of the conventional cell. Valleys with a barrier of under 15 meV between them count as one. Where two bands cross, the interpolation can make the crossing look like a valley.", "The sums count the calculated bands' states within 1.2 eV of the band edges, with BoltzTraP2's limit on the Fermi function's argument (fd._FD_XMAX) set to 60. For the second set, our script finds the mean squared velocity at each energy in bins of 0.005 meV, on up to eight randomly shifted k-meshes.", "BoltzTraP2 interpolated the bands from 690 k-points that symmetry leaves distinct, and misses further points near the edges by about 1 meV. The crystal's lattice planes lie up to 8.1 Å apart, so each k-point near a band edge was put on a line of 16 across the zone, at right angles to those planes. As a check, the sums were repeated with lines of half as many, and with a Fourier series that is smoother from one line to the next, each time with other random shifts. That changes the given tables of Seebeck coefficients and conductivities by 2% or less, with a coefficient's size taken as at least 86 μV/K and at most 500.", "The highest power factor is sought among the dopings of 10¹⁷ to 10²¹ per cm³ that give the coefficient the carriers' own sign, and leave the Fermi level within 0.5 eV of the gap. At 300, 600 and 900 K it is still rising at one of those limits."]}, "run_times": {"this_property": ["r²SCAN single point (15 atoms, 60 k-points): 13 s on 4 vCPUs (AMD EPYC).", "r²SCAN single point (15 atoms, 224 k-points): 10 s on 16 vCPUs (AMD EPYC).", "r²SCAN single point with band energies (15 atoms, 60 k-points, bands at 192 k-points): 12 s on 16 vCPUs (AMD EPYC).", "r²SCAN single point with band energies (15 atoms, 60 k-points, bands at 14 k-points): 11 s on 4 vCPUs (AMD EPYC).", "r²SCAN+SOC single point with band energies, 4 runs (15 atoms, 60 k-points): from 12 s (bands at 10 k-points) to 35 s (bands at 114 k-points) on 16 vCPUs (AMD EPYC), summing to 93 s.", "Gaussian-process model of a hybrid's correction to the bands, 3 runs: 2 s each on 4 vCPUs (AMD EPYC), summing to 6 s.", "HSE06+SOC single point with band energies, 2 runs (15 atoms, 18 k-points, light settings): 65 s (bands at 13 k-points) and 91 s (bands at 18 k-points) on 16 vCPUs (AMD EPYC).", "r²SCAN+SOC single point with band energies, 4 runs (15 atoms, 60 k-points, bands at 124 k-points): 75 s to 1.7 min each on 16 vCPUs (Intel Xeon), summing to 5.8 min.", "BoltzTraP2, band interpolation and Boltzmann transport, 3 runs (15 atoms, 18 bands): from 91 s (346 irreducible k-points) to 1.9 min (690 irreducible k-points) on 4 vCPUs (Intel Xeon), summing to 5.1 min.", "BoltzTraP2, band interpolation and search for valleys (15 atoms, 18 bands, 200 irreducible k-points): 4 s on 4 vCPUs (Intel Xeon).", "Together these used 3.1 vCPU-hours."]}}